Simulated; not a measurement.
{"formula": "Sc6P5", "space_group": "C2/m", "property": "electric field gradients and quadrupole couplings", "method": {"name": "r²SCAN", "program": "dft", "known_error": "In our tests on 74 crystals, 83 quadrupole couplings of various elements lay typically 10% from the measured ones, and within 25% four times in five, though small ones can be far off."}, "notes": ["The gradients are for atoms at rest. Vzz is the tensor's principal value of largest size. A coupling is the size of eQVzz/h, for the isotope's tabulated quadrupole moment Q (Stone, IAEA, INDC(NDS)-0833, 2021). A site's number counts its element's sites in the structure's order."], "caution": "Some of these results are doubtful; see the notes after them.", "values": {"sites": {"Sc1": {"Vzz_1e21_V_per_m2": 2.3, "asymmetry": 0.08, "Vzz_axis": "towards a neighbouring P", "isotope": "45Sc", "quadrupole_coupling_size_MHz": 12.3, "highest_NQR_line_MHz": 2.62}, "Sc2": {"Vzz_1e21_V_per_m2": 2.4, "asymmetry": 0.05, "Vzz_axis": "towards a neighbouring P", "isotope": "45Sc", "quadrupole_coupling_size_MHz": 12.8, "highest_NQR_line_MHz": 2.74}, "P1": {"Vzz_1e21_V_per_m2": -1.58, "asymmetry": 0.54}, "P2": {"Vzz_1e21_V_per_m2": 0.94, "asymmetry": 0.21}, "P3": {"Vzz_1e21_V_per_m2": -0.57, "asymmetry": 0.23}}}, "structure": {"cell": {"a": 6.472, "b": 11.185, "c": 6.472, "beta": 109.42}, "sites": [["Sc", "4i", 0.2421, 0, 0.7559], ["Sc", "8j", 0.2436, 0.1714, 0.2462], ["P", "2a", 0, 0, 0], ["P", "4g", 0, 0.3355, 0], ["P", "4h", 0, 0.167, 0.5]], "relaxed_in": "r²SCAN", "starting_structure": "a calculated one from the Alexandria database"}, "ground_state": {"method": "r²SCAN", "program": "dft", "energy_above_hull_meV_per_atom": 24, "magnetic_order": "none"}, "notes_on_the_results": {"notes": ["At P1, P2 and P3, a coarser mesh of k-points may change the gradient by up to a quarter, or by 0.04 × 10²¹ V/m² where it is small."]}, "run_times": {"this_property": ["r²SCAN single point with electric field gradients, 2 runs (11 atoms): 12 s (8×8×8 k-mesh) and 16 s (840 k-points) on 16 vCPUs (AMD EPYC)."]}}